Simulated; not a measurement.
{"material": "NiAl(110) on B-ended MoB₂(0001) (rhombohedral MoB₂ structure)", "family": "metal films on borides", "design": {"metal": "NiAl(110)", "substrate": "MoB2(0001):B"}, "interface": "NiAl(110) on B-ended MoB₂(0001) (rhombohedral MoB₂ structure)", "metal_structure": "caesium chloride", "model": "A clean film on a clean face, at 0 K. It is strained to a common cell with at least six of its atoms to a layer, and never to a smaller one or a multiple of that, even where the two lattices match, so it usually meets the face at many different sites. The work of adhesion is the work to part them, or twice the metal's surface energy if that is less. The contact angle follows from it by the Young–Dupré equation.", "method": "r²SCAN+rVV10 with PAW at 450 eV, in the DFT code. The learned potential PET-MAD searched for the face's reconstruction and the film's placing, and DFT relaxed the lowest that it found, with the ceramic's lower half held and the film's outer layers rigid. There is no dipole correction. Each material's crystal and surface energy, and an insulator's band edges, were calculated once beforehand, and aren't among this design's timed runs.", "check_against_measurements": {"summary": "The work of adhesion was compared with published wetting, mostly read at second hand (Samsonov 1973, Passerone 2006 and 2007, and others). Nearly all is of liquid drops, whose works were divided by 0.78, the median ratio of the liquids' measured tensions to the calculated surface energies. On 18 pairs, changes were 1.21 J/m² off, against 1.36 for predicting none. All 18 were calculated to wet fully, though 13 were measured at over 90°, perhaps on oxidised faces. Each value is then twice the metal's surface energy, whatever the substrate. With one disputed pair, Cu on TiB₂, the method is no better than predicting no change. The height is unchecked. Those pairs are all on TiB₂, ZrB₂ and HfB₂, so the other borides are unchecked, as are films of Sb, Bi and compounds.", "properties": {"work of adhesion": {"bar": "missed, with an error in a change of 1.21 J/m² where at most 0.45 was allowed, and 55% of signs right where 80% were needed", "least_change_taken_as_resolved": "1.3 J/m²"}}}, "known_limit": "The work to part is the strained film's, while the metal's surface energy is the unstrained one. The contact angle, the cap on the work of adhesion and any interface energy therefore mix the two, and may be biased where the strain changes the film's area by over 5%, as it does in this cell. The size of that bias wasn't calculated.", "warnings": ["This face's ending names its highest atoms, or an ionic crystal's highest cation, which needn't make up its whole outer plane.", "The film is perfectly ordered, and none of its elements is let gather at a face. Its contact angle is only formal."], "work_of_adhesion_J_per_m2": 3.35, "work_to_part_J_per_m2": 3.35, "work_to_part_before_sides_relax_J_per_m2": 3.86, "work_to_part_by_PET_MAD_J_per_m2": 2.6, "given_back_as_sides_relax_J_per_m2": {"film": 0.38, "ceramic": 0.13}, "contact_angle_degrees": 47, "metal_surface_energy_J_per_m2": 2.0, "ceramic_surface_energy_mean_of_both_faces_J_per_m2": 3.67, "first_layer_above_highest_ceramic_atom_angstrom": 1.81, "first_layer_to_nearest_ceramic_atom": {"Al–B": {"least_angstrom": 2.16, "mean_angstrom": 2.22, "film_atoms": 7, "film_atoms_near_the_least": 7, "near_means_within_angstrom": 0.35}, "Al–Mo": {"least_angstrom": 3.61, "mean_angstrom": 3.8, "film_atoms": 7, "film_atoms_near_the_least": 7, "near_means_within_angstrom": 0.35}, "Ni–B": {"least_angstrom": 2.07, "mean_angstrom": 2.08, "film_atoms": 7, "film_atoms_near_the_least": 7, "near_means_within_angstrom": 0.35}, "Ni–Mo": {"least_angstrom": 2.8, "mean_angstrom": 3.65, "film_atoms": 7, "film_atoms_near_the_least": 1, "near_means_within_angstrom": 0.35}}, "in_the_top_angstrom_of_a_cell_of_the_bare_face": "2 B", "area_angstrom2": 86.3, "film_principal_strains": [0.067, 0.0006], "angle_as_laid_between_film_shortest_in_plane_bond_and_face_shortest_repeat_degrees": 17.5, "k_mesh": [5, 2, 1], "crystals": ["MoB₂ is indexed in R-3m, with a = 3.010 Å, c = 20.848 Å, as DFT relaxed it. It started from the Materials Project's entry mp-2331, which PET-MAD relaxed first.", "NiAl is indexed in Pm-3m, with a = 2.857 Å, as DFT relaxed it. It started from the Crystallography Open Database's entry 9008802, which PET-MAD relaxed first."], "structure_relaxed_by_PET_MAD": {"cell_angstrom": [[4.514, 2.606, 0.0], [-10.534, 13.032, 0.0], [0.0, 0.0, 31.217]], "elements": ["B", "B", "B", "B", "B", "B", "B", "B", "B", "B", "B", "B", "B", "B", "B", "B", "B", "B", "B", "B", "B", "B", "Mo", "Mo", "Mo", "Mo", "Mo", "Mo", "Mo", "Mo", "Mo", "Mo", "Mo", "B", "B", "B", "B", "B", "B", "B", "B", "B", "B", "B", "B", "B", "B", "B", "B", "B", "B", "B", "B", "B", "B", "Mo", "Mo", "Mo", "Mo", "Mo", "Mo", "Mo", "Mo", "Mo", "Mo", "Mo", "B", "B", "B", "B", "B", "B", "B", "B", "B", "B", "B", "B", "B", "B", "B", "B", "B", "B", "B", "B", "B", "B", "Mo", "Mo", "Mo", "Mo", "Mo", "Mo", "Mo", "Mo", "Mo", "Mo", "Mo", "B", "B", "B", "B", "B", "B", "B", "B", "B", "B", "B", "B", "B", "B", "B", "B", "B", "B", "B", "B", "B", "B", "Mo", "Mo", "Mo", "Mo", "Mo", "Mo", "Mo", "Mo", "Mo", "Mo", "Mo", "Al", "Al", "Al", "Al", "Al", "Al", "Al", "Ni", "Ni", "Ni", "Ni", "Ni", "Ni", "Ni", "Al", "Al", "Al", "Al", "Al", "Al", "Al", "Ni", "Ni", "Ni", "Ni", "Ni", "Ni", "Ni", "Al", "Al", "Al", "Al", "Al", "Al", "Al", "Ni", "Ni", "Ni", "Ni", "Ni", "Ni", "Ni", "Al", "Al", "Al", "Al", "Al", "Al", "Al", "Ni", "Ni", "Ni", "Ni", "Ni", "Ni", "Ni"], "positions_angstrom": [[-6.008, 12.128, 17.872], [-4.499, 9.581, 17.955], [-7.544, 9.584, 17.639], [-2.978, 6.949, 17.754], [-1.542, 9.591, 17.89], [-1.502, 4.289, 17.841], [0.001, 6.925, 17.737], [-0.024, 1.715, 17.851], [1.524, 4.363, 17.805], [-9.031, 12.16, 17.767], [-7.511, 14.784, 17.9], [-7.54, 13.016, 17.863], [-6.034, 10.406, 17.773], [-4.498, 13.041, 17.805], [-4.516, 7.848, 17.759], [-3.008, 10.474, 17.798], [-2.967, 5.171, 17.818], [-1.528, 7.825, 17.756], [-1.487, 2.578, 17.64], [0.0, 5.203, 17.867], [-6.024, 15.636, 17.749], [1.487, 2.628, 17.85], [-7.514, 11.323, 16.179], [-6.017, 8.677, 16.186], [-4.529, 11.279, 16.176], [-4.514, 6.09, 16.161], [-3.016, 8.696, 16.181], [1.511, 6.081, 16.184], [-1.499, 6.082, 16.185], [2.992, 3.453, 16.173], [0.002, 3.485, 16.175], [-6.025, 13.908, 16.186], [-9.031, 13.897, 16.188], [-7.53, 13.04, 14.61], [-6.021, 10.422, 14.606], [-4.518, 13.032, 14.616], [-4.515, 7.816, 14.609], [-3.011, 10.421, 14.616], [-3.016, 5.22, 14.615], [-1.507, 7.823, 14.618], [-1.503, 2.601, 14.604], [-0.002, 5.211, 14.613], [-6.02, 15.634, 14.621], [1.496, 2.599, 14.608], [-7.529, 11.298, 13.974], [-6.021, 8.686, 13.972], [-4.517, 11.294, 13.975], [-4.518, 6.084, 13.96], [-3.012, 8.687, 13.976], [1.502, 6.084, 13.974], [-1.509, 6.085, 13.977], [3.005, 3.47, 13.97], [-0.003, 3.473, 13.971], [-6.021, 13.904, 13.978], [-9.035, 13.899, 13.977], [-7.524, 13.034, 12.393], [-6.019, 10.426, 12.392], [-4.514, 13.033, 12.394], [-4.514, 7.82, 12.39], [-3.008, 10.426, 12.392], [-3.009, 5.214, 12.392], [-1.504, 7.82, 12.392], [-1.504, 2.606, 12.391], [0.0, 5.214, 12.392], [0.001, -0.0, 12.392], [1.505, 2.606, 12.39], [-7.524, 11.294, 10.839], [-6.019, 8.688, 10.839], [-4.514, 11.294, 10.839], [-4.514, 6.082, 10.839], [-3.01, 8.688, 10.839], [1.505, 6.082, 10.839], [-1.505, 6.082, 10.839], [3.01, 3.475, 10.839], [0.0, 3.475, 10.839], [-6.019, 13.901, 10.839], [1.505, 0.869, 10.839], [-6.019, 12.163, 10.789], [-4.514, 9.557, 10.789], [-7.524, 9.557, 10.789], [-3.01, 6.95, 10.789], [-1.505, 9.557, 10.789], [-1.505, 4.344, 10.789], [0.0, 6.95, 10.789], [-0.0, 1.738, 10.789], [1.505, 4.344, 10.789], [-9.029, 12.163, 10.789], [3.01, 1.738, 10.789], [-7.524, 13.032, 9.233], [-6.019, 10.425, 9.233], [-4.514, 13.032, 9.233], [-4.514, 7.819, 9.233], [-3.009, 10.425, 9.233], [-3.009, 5.212, 9.233], [-1.504, 7.819, 9.233], [-1.504, 2.606, 9.233], [0.0, 5.212, 9.233], [-6.019, 15.638, 9.233], [1.505, 2.606, 9.233], [-6.019, 12.163, 7.6], [-4.514, 9.557, 7.6], [-7.524, 9.557, 7.6], [-3.01, 6.95, 7.6], [-1.505, 9.557, 7.6], [-1.505, 4.344, 7.6], [0.0, 6.95, 7.6], [0.0, 1.737, 7.6], [1.505, 4.344, 7.6], [-9.029, 12.163, 7.6], [-7.524, 14.769, 7.6], [-7.524, 13.032, 6.978], [-6.019, 10.426, 6.978], [-4.514, 13.032, 6.978], [-4.514, 7.819, 6.978], [-3.01, 10.426, 6.978], [-3.01, 5.213, 6.978], [-1.505, 7.819, 6.978], [-1.505, 2.606, 6.978], [0.0, 5.213, 6.978], [4.514, 2.606, 6.978], [1.505, 2.606, 6.978], [-6.019, 12.163, 5.5], [-4.514, 9.557, 5.5], [-7.524, 9.557, 5.5], [-3.01, 6.95, 5.5], [-1.505, 9.557, 5.5], [-1.505, 4.344, 5.5], [0.0, 6.95, 5.5], [-0.0, 1.737, 5.5], [1.505, 4.344, 5.5], [-9.029, 12.163, 5.5], [-7.524, 14.769, 5.5], [3.192, 5.152, 19.777], [6.097, 4.076, 19.758], [4.941, 8.912, 19.848], [-0.612, 11.049, 19.838], [2.206, 10.026, 19.836], [-3.366, 12.274, 19.778], [-1.699, 15.947, 19.751], [5.507, 6.525, 19.758], [3.975, 2.732, 19.757], [2.681, 7.533, 19.824], [1.586, 12.49, 19.793], [0.039, 8.669, 19.003], [-1.111, 13.479, 19.762], [-4.062, 14.692, 19.794], [4.105, 7.008, 21.752], [6.921, 5.912, 21.713], [1.253, 8.156, 21.72], [0.238, 12.996, 21.761], [-1.451, 9.249, 21.729], [-2.547, 14.097, 21.718], [-5.341, 15.22, 21.767], [4.661, 4.616, 21.674], [-3.079, 16.52, 21.717], [1.838, 5.728, 21.726], [0.834, 10.611, 21.726], [3.505, 9.388, 21.736], [-2.002, 11.666, 21.715], [-0.3, 15.398, 21.689], [3.251, 5.162, 23.697], [6.046, 4.045, 23.697], [4.971, 8.886, 23.697], [-0.618, 11.12, 23.697], [2.176, 10.003, 23.697], [-3.413, 12.237, 23.697], [-1.693, 15.96, 23.697], [5.508, 6.465, 23.697], [3.789, 2.742, 23.697], [2.714, 7.582, 23.697], [1.639, 12.423, 23.697], [-0.081, 8.7, 23.697], [-1.156, 13.54, 23.697], [-3.95, 14.657, 23.697], [4.111, 7.024, 25.717], [6.906, 5.907, 25.717], [1.317, 8.141, 25.717], [0.242, 12.981, 25.717], [-1.478, 9.258, 25.717], [-2.553, 14.098, 25.717], [-5.348, 15.216, 25.717], [4.649, 4.604, 25.717], [-3.09, 16.519, 25.717], [1.854, 5.721, 25.717], [0.779, 10.561, 25.717], [3.574, 9.444, 25.717], [-2.015, 11.678, 25.717], [-0.296, 15.402, 25.717]]}, "structure_relaxed_by_DFT": {"cell_angstrom": [[4.514, 2.606, 0.0], [-10.534, 13.032, 0.0], [0.0, 0.0, 31.217]], "elements": ["B", "B", "B", "B", "B", "B", "B", "B", "B", "B", "B", "B", "B", "B", "B", "B", "B", "B", "B", "B", "B", "B", "Mo", "Mo", "Mo", "Mo", "Mo", "Mo", "Mo", "Mo", "Mo", "Mo", "Mo", "B", "B", "B", "B", "B", "B", "B", "B", "B", "B", "B", "B", "B", "B", "B", "B", "B", "B", "B", "B", "B", "B", "Mo", "Mo", "Mo", "Mo", "Mo", "Mo", "Mo", "Mo", "Mo", "Mo", "Mo", "B", "B", "B", "B", "B", "B", "B", "B", "B", "B", "B", "B", "B", "B", "B", "B", "B", "B", "B", "B", "B", "B", "Mo", "Mo", "Mo", "Mo", "Mo", "Mo", "Mo", "Mo", "Mo", "Mo", "Mo", "B", "B", "B", "B", "B", "B", "B", "B", "B", "B", "B", "B", "B", "B", "B", "B", "B", "B", "B", "B", "B", "B", "Mo", "Mo", "Mo", "Mo", "Mo", "Mo", "Mo", "Mo", "Mo", "Mo", "Mo", "Al", "Al", "Al", "Al", "Al", "Al", "Al", "Ni", "Ni", "Ni", "Ni", "Ni", "Ni", "Ni", "Al", "Al", "Al", "Al", "Al", "Al", "Al", "Ni", "Ni", "Ni", "Ni", "Ni", "Ni", "Ni", "Al", "Al", "Al", "Al", "Al", "Al", "Al", "Ni", "Ni", "Ni", "Ni", "Ni", "Ni", "Ni", "Al", "Al", "Al", "Al", "Al", "Al", "Al", "Ni", "Ni", "Ni", "Ni", "Ni", "Ni", "Ni"], "positions_angstrom": [[-6.005, 12.128, 17.855], [-4.502, 9.574, 17.918], [-7.538, 9.582, 17.622], [-2.985, 6.953, 17.738], [-1.547, 9.59, 17.868], [-1.504, 4.308, 17.828], [0.004, 6.925, 17.72], [-0.031, 1.725, 17.836], [1.523, 4.364, 17.783], [-9.026, 12.161, 17.738], [-7.514, 14.79, 17.868], [-7.534, 13.016, 17.847], [-6.033, 10.41, 17.772], [-4.487, 13.046, 17.823], [-4.52, 7.851, 17.732], [-3.01, 10.464, 17.8], [-2.967, 5.18, 17.825], [-1.533, 7.818, 17.747], [-1.492, 2.586, 17.628], [-0.002, 5.211, 17.872], [-6.022, 15.642, 17.751], [1.486, 2.638, 17.842], [-7.498, 11.33, 16.178], [-6.026, 8.678, 16.183], [-4.527, 11.283, 16.18], [-4.52, 6.088, 16.176], [-3.016, 8.699, 16.184], [1.509, 6.077, 16.18], [-1.494, 6.083, 16.185], [2.989, 3.456, 16.174], [0.0, 3.477, 16.18], [-6.027, 13.892, 16.197], [-9.023, 13.912, 16.201], [-7.527, 13.045, 14.614], [-6.019, 10.426, 14.605], [-4.514, 13.036, 14.618], [-4.517, 7.816, 14.608], [-3.013, 10.425, 14.611], [-3.015, 5.219, 14.614], [-1.507, 7.822, 14.617], [-1.503, 2.604, 14.605], [0.002, 5.211, 14.612], [-6.019, 15.635, 14.622], [1.496, 2.602, 14.61], [-7.527, 11.3, 13.987], [-6.021, 8.688, 13.988], [-4.514, 11.298, 13.996], [-4.516, 6.083, 13.989], [-3.011, 8.688, 13.99], [1.504, 6.084, 13.985], [-1.504, 6.083, 13.99], [3.008, 3.47, 13.986], [-0.0, 3.476, 13.995], [-6.018, 13.904, 14.006], [-9.032, 13.899, 14.005], [-7.525, 13.034, 12.392], [-6.021, 10.429, 12.391], [-4.515, 13.033, 12.39], [-4.514, 7.819, 12.388], [-3.008, 10.426, 12.388], [-3.01, 5.213, 12.39], [-1.506, 7.82, 12.391], [-1.504, 2.604, 12.393], [-0.0, 5.214, 12.387], [0.002, -0.002, 12.394], [1.503, 2.608, 12.386], [-7.524, 11.294, 10.839], [-6.019, 8.688, 10.839], [-4.514, 11.294, 10.839], [-4.514, 6.082, 10.839], [-3.01, 8.688, 10.839], [1.505, 6.082, 10.839], [-1.505, 6.082, 10.839], [3.01, 3.475, 10.839], [0.0, 3.475, 10.839], [-6.019, 13.901, 10.839], [1.505, 0.869, 10.839], [-6.019, 12.163, 10.789], [-4.514, 9.557, 10.789], [-7.524, 9.557, 10.789], [-3.01, 6.95, 10.789], [-1.505, 9.557, 10.789], [-1.505, 4.344, 10.789], [0.0, 6.95, 10.789], [0.0, 1.738, 10.789], [1.505, 4.344, 10.789], [-9.029, 12.163, 10.789], [3.01, 1.738, 10.789], [-7.524, 13.032, 9.233], [-6.019, 10.425, 9.233], [-4.514, 13.032, 9.233], [-4.514, 7.819, 9.233], [-3.009, 10.425, 9.233], [-3.009, 5.212, 9.233], [-1.504, 7.819, 9.233], [-1.504, 2.606, 9.233], [0.0, 5.212, 9.233], [-6.019, 15.638, 9.233], [1.505, 2.606, 9.233], [-6.019, 12.163, 7.6], [-4.514, 9.557, 7.6], [-7.524, 9.557, 7.6], [-3.01, 6.95, 7.6], [-1.505, 9.557, 7.6], [-1.505, 4.344, 7.6], [0.0, 6.95, 7.6], [0.0, 1.737, 7.6], [1.505, 4.344, 7.6], [-9.029, 12.163, 7.6], [-7.524, 14.769, 7.6], [-7.524, 13.032, 6.978], [-6.019, 10.426, 6.978], [-4.514, 13.032, 6.978], [-4.514, 7.819, 6.978], [-3.01, 10.426, 6.978], [-3.01, 5.213, 6.978], [-1.505, 7.819, 6.978], [-1.505, 2.606, 6.978], [0.0, 5.213, 6.978], [4.514, 2.606, 6.978], [1.505, 2.606, 6.978], [-6.019, 12.163, 5.5], [-4.514, 9.557, 5.5], [-7.524, 9.557, 5.5], [-3.01, 6.95, 5.5], [-1.505, 9.557, 5.5], [-1.505, 4.344, 5.5], [0.0, 6.95, 5.5], [0.0, 1.737, 5.5], [1.505, 4.344, 5.5], [-9.029, 12.163, 5.5], [-7.524, 14.769, 5.5], [3.225, 5.14, 19.775], [6.103, 4.087, 19.755], [4.921, 8.903, 19.841], [-0.551, 11.07, 19.827], [2.214, 10.017, 19.821], [-3.365, 12.272, 19.777], [-1.717, 15.912, 19.758], [5.556, 6.506, 19.743], [3.969, 2.706, 19.747], [2.683, 7.518, 19.82], [1.644, 12.504, 19.803], [0.02, 8.679, 18.98], [-1.149, 13.49, 19.762], [-4.071, 14.687, 19.755], [4.124, 6.986, 21.719], [6.946, 5.918, 21.687], [1.24, 8.161, 21.682], [0.251, 13.014, 21.728], [-1.401, 9.24, 21.69], [-2.564, 14.084, 21.691], [-5.334, 15.212, 21.74], [4.694, 4.604, 21.674], [-3.083, 16.521, 21.701], [1.827, 5.742, 21.702], [0.882, 10.646, 21.719], [3.49, 9.353, 21.728], [-1.961, 11.65, 21.696], [-0.319, 15.397, 21.683], [3.26, 5.16, 23.658], [6.055, 4.043, 23.658], [4.98, 8.884, 23.658], [-0.609, 11.118, 23.658], [2.186, 10.0, 23.658], [-3.404, 12.235, 23.658], [-1.684, 15.958, 23.658], [5.518, 6.463, 23.658], [3.798, 2.74, 23.658], [2.723, 7.58, 23.658], [1.648, 12.421, 23.658], [-0.072, 8.697, 23.658], [-1.147, 13.538, 23.658], [-3.941, 14.655, 23.658], [4.12, 7.022, 25.678], [6.915, 5.905, 25.678], [1.326, 8.139, 25.678], [0.251, 12.979, 25.678], [-1.469, 9.256, 25.678], [-2.544, 14.096, 25.678], [-5.338, 15.213, 25.678], [4.658, 4.602, 25.678], [-3.081, 16.516, 25.678], [1.863, 5.719, 25.678], [0.788, 10.559, 25.678], [3.583, 9.442, 25.678], [-2.006, 11.676, 25.678], [-0.287, 15.4, 25.678]]}, "run_times": ["search of a film's placings with PET-MAD (188 atoms): 139 s on 16 vCPUs (Intel Xeon).", "r²SCAN+rVV10 relaxation of a slab, 5 runs (56 to 188 atoms): 69 to 1,185 s each on 16 vCPUs (AMD EPYC, Intel Xeon)."]}